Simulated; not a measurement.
{"formula": "Ca3MnO4", "space_group": "C2/m", "property": "effective masses", "method": {"name": "r²SCAN+U without spin–orbit coupling or phonons, as the bare bands' conductivity masses, averaged over each edge's carriers at 300 K", "program": "The DFT code and BoltzTraP2 26.3.1"}, "notes": ["A carrier's mass is the harmonic mean over directions.", "The distance to the next band is the least at one k-point, among the states within 0.1 eV of the edge.", "The masses are averaged over magnetic domains.", "The moments are held in their order, which a real crystal may have lost at 300 K. Another order, even of nearly the same energy, can halve or double a heavy mass.", "These masses can depend strongly on the U, and with the same U two codes differed by a quarter in one of our tests. Real carriers in such a crystal may hop as small polarons, which are left out.", "The remaining notes are on the crystal's structure and ground state.", "In our tests on oxides of divalent Mn or Ni, the gap in r²SCAN with a U was mostly too narrow, by up to 1.8 eV.", "r²SCAN+U can choose the wrong magnetic order, or give one to a crystal that really has none."], "caution": "Some of these results are doubtful; see the notes after them.", "structure": {"cell": {"a": 11.007, "b": 3.331, "c": 5.77, "beta": 99.89}, "sites": [["Ca", "2a", 0, 0, 0], ["Ca", "4i", 0.2489, 0, 0.7458], ["Mn", "2d", 0, 0.5, 0.5], ["O", "4i", 0.1198, 0, 0.3805], ["O", "4i", 0.3754, 0, 0.131]], "relaxed_in": "r²SCAN+U (U = 1.7 eV on Mn)", "starting_structure": "a calculated one from the Materials Project"}, "values": {"electron_mass_mₑ": 0.78, "electron_masses_by_direction_mₑ": {"at 26° from the normal to the ab plane": 0.67, "along [10−1]": 0.83, "along b": 0.88}, "electron_density_of_states_mass_mₑ": 1.4, "effective_density_of_conduction_states_at_300_K_per_cm3": 4.1e+19, "distance_to_the_next_conduction_band_of_its_spin_eV": 0.41, "hole_mass_mₑ": 8.4, "hole_masses_by_direction_mₑ": {"along b": 3.7, "at 14° from the normal to the bc plane": 17, "at 14° from c": 37}, "hole_density_of_states_mass_mₑ": 14, "effective_density_of_valence_states_at_300_K_per_cm3": 1.3e+21, "distance_to_the_next_valence_band_of_its_spin_eV": 0.01}, "ground_state": {"method": "r²SCAN+U", "program": "dft", "energy_above_hull_meV_per_atom": 20, "magnetic_order": "antiferromagnetic"}, "notes_on_the_results": {"notes": ["The magnetic cell is twice as large as the crystal's primitive cell. That folds the bands, so the next band can be the same one, brought from another wavevector."], "on_the_method": {"known_error": "We have no test on magnets or on bands as narrow as its holes', whose masses depend strongly on the functional and the U, and whose real carriers often hop as small polarons."}}, "run_times": {"this_property": ["r²SCAN+U single point with band energies, 5 runs (16 atoms, 240 k-points, spin-polarised): from 37 s (bands at 267 k-points) to 70 s (bands at 292 k-points) on 16 vCPUs (AMD EPYC), summing to 4.3 min.", "BoltzTraP2, band interpolation and Boltzmann transport (16 atoms, 8 bands, 668 irreducible k-points): 18 s on 4 vCPUs (AMD EPYC).", "Together these used 70 vCPU-minutes."]}}